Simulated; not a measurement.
{"formula": "Tl2PaBr4Cl2", "space_group": "C2/m", "property": "relaxed structure and formation energy", "method": {"name": "r²SCAN+rVV10", "program": "dft", "known_error": "On compounds of Pa to Cm in our tests, with or without rVV10, it missed over 50 measured formation enthalpies by 0.07 to 0.08 eV per atom and 147 volumes by 2.2% on average. Its competing phases and elements may have used any of our builds. Put on one zero, their energies agreed within 0.13 meV per atom in nine of ten, but about one magnetic run in fifty ended in another state."}, "notes": ["The values with spin–orbit coupling rest on a further run, with no atom moved and the spins started along c. All the others leave it out. With Pa to Cm we haven't tested the coupling's effect on the formation energy against measurement, and it can differ much between functionals and between programs.", "The hull is built from a list of measured and predicted phases of these elements, in the same method. Most of those were relaxed by a learned potential and then loosely by DFT, which in a few left the potential's cell as it was.", "In our tests the cohesive energies of Th to Cm missed by up to 1 eV per atom.", "Without spin–orbit coupling, which lowers free atoms of Tl, Pb, Bi and Po, the cohesive energy is too high.", "Our list of phases has no other structure of this formula, so none was compared.", "Few compounds of Pa have been made, so a missing competing phase is likelier than usual.", "A partly filled 5f shell has several states in r²SCAN, and a calculation can end in one that is up to 0.1 eV per atom above the lowest, with another gap and another ranking of the magnetic orders.", "The moments on protactinium are the spins alone, without the orbital moment, which opposes the spin and is usually as large or larger. The real moments on protactinium, and their order, may be quite different, or they may vanish.", "Protactinium has no stable isotope, so this crystal is radioactive.", "With spin–orbit coupling a gap in r²SCAN+rVV10 is usually too narrow, so it needn't be nearer the real one than the gap without.", "r²SCAN+rVV10 can choose the wrong magnetic order, or give one to a crystal that really has none."], "caution": "Some of these results are doubtful; see the notes after them.", "structure": {"cell": {"a": 12.714, "b": 7.567, "c": 7.736, "beta": 127.74}, "sites": [["Tl", "4i", 0.2427, 0, 0.7416], ["Pa", "2a", 0, 0, 0], ["Br", "8j", 0.0453, 0.2572, 0.7913], ["Cl", "4i", 0.2527, 0, 0.3332]], "relaxed_in": "r²SCAN+rVV10", "before_relaxation": {"source": "a calculated one from the Alexandria database", "space_group": "C2/m", "cell": {"a": 13.472, "b": 7.933, "c": 7.494, "beta": 115.91}, "sites": [["Tl", "4i", 0.2672, 0, 0.7896], ["Pa", "2a", 0, 0, 0], ["Br", "8j", 0.0755, 0.2498, 0.8191], ["Cl", "4i", 0.1945, 0, 0.3076]]}}, "values": {"formation_energy_eV_per_atom": -1.543, "energy_above_hull_meV_per_atom": 8, "cohesive_energy_eV_per_atom": 3.78, "band_gap_eV": 1.16, "gap_is_direct": false, "least_direct_gap_eV": 1.19, "density_g_per_cm3": 5.81, "volume_Å3_per_atom": 32.7, "magnetic_order": "ferromagnetic", "kind_of_order_is_decided_in_this_method": false, "net_moment_μB_per_formula_unit": 1.0, "formation_energy_with_spin_orbit_eV_per_atom": -1.5, "band_gap_with_spin_orbit_eV": 0.91, "dimensions_of_bonding": 3, "is_polar": false, "nearest_neighbours_Å": {"Pa–Cl": 2.61, "Pa–Br": 2.8, "Tl–Cl": 3.24}, "neighbours": {"Tl": "3 Cl (1 at 3.24 and 2 at 3.83 Å) and 4 Br (2 at 3.38 and 2 at 3.43 Å) [4 more Br at 3.96 to 4.06 Å]", "Pa": "2 Cl at 2.61 Å and 4 Br at 2.80 Å [PaCl₂Br₄ octahedron]", "Br": "1 Pa at 2.80 Å and 2 Tl at 3.38 and 3.43 Å", "Cl": "1 Pa at 2.61 Å and 3 Tl (1 at 3.24 and 2 at 3.83 Å)"}, "lowest_mixture_of_other_formulas": [{"formula": "Tl2PaBr6", "space_group": "P2_1/c", "share_of_atoms": 0.5, "formation_energy_eV_per_atom": -1.403, "structure_is_from": "Alexandria"}, {"formula": "PaCl4", "space_group": "I4_1/a", "share_of_atoms": 0.278, "formation_energy_eV_per_atom": -2.297, "structure_is_by_analogy": true}, {"formula": "TlBr", "space_group": "Pm-3m", "share_of_atoms": 0.222, "formation_energy_eV_per_atom": -0.954, "structure_is_from": "the Materials Project"}], "energy_above_that_mixture_meV_per_atom": 8}, "notes_on_the_results": {"notes": ["DFT reaches this structure both by itself and after a learned potential has taken the relaxation's first steps. No distortion of lower symmetry was looked for, except any that an order of spins or orbitals brings, so the crystal may be unstable against one.", "Another state ties with parallel spins, which are shown by convention.", "The crystal's relaxation moved far from the starting structure.", "Through its 4 Br and 3 Cl, Tl shares edges with 4 Tl and 3 Pa, and corners with 2 Tl and 1 Pa. Through its 4 Br and 2 Cl, Pa shares edges with 6 Tl, and corners with 2 Tl.", "The formation energy is relative to hcp Tl, tetragonal Pa, solid Br₂ and Cl₂ molecules.", "The PaCl₄ in the mixture lies 2 meV per atom below a measured form, which is in space group I4_1/amd (COD 4031206).", "The magnetic order is undecided, since the lowest states are too close to rank with confidence. The spins lie 7.4 Å or more apart and hardly couple, so they would be paramagnetic at all but the lowest temperatures.", "The gap depends on the order: in r²SCAN+rVV10 and on the same k-points, another state, with opposed spins and no net moment, has a gap that is 0.08 eV wider.", "The band gap is indirect, from Γ to the zone-boundary point k = (1, 0, −0.5). Both edges of the gap belong to the majority spin. The least direct gap within one spin lies at the zone-boundary point k = (1, 0, −0.5). r²SCAN puts the filled 5f levels of protactinium too high and the empty ones too low, so the real gap may be much wider than r²SCAN's, as it was by 1.5 to 2 eV in our tests of three dioxides. Here k is in the reciprocal axes of the conventional cell."]}, "run_times": {"relaxation_and_ground_state": ["The learned potential PET-MAD, first guess at the structure, which DFT may not use (9 atoms): 14 s on 4 vCPUs (AMD EPYC).", "r²SCAN+rVV10 single point, 8 runs: from 8 s (9 atoms, 24 k-points, light settings) to 21 s (9 atoms, 3×3×3 k-mesh, spin-polarised) on 4 vCPUs (Intel Xeon), summing to 1.9 min.", "r²SCAN+rVV10 single point, 9 runs (spin-polarised, light settings): from 8 s (18 atoms, 15 k-points) to 18 s (18 atoms, 30 k-points) on 16 vCPUs (Intel Xeon), summing to 1.8 min.", "r²SCAN+rVV10 relaxation, 6 runs (spin-polarised): from 7 s (9 atoms, 24 k-points, 2 steps) to 41 s (18 atoms, 64 k-points, 2 steps) on 16 vCPUs, summing to 2.0 min.", "r²SCAN+rVV10 single point with band energies, 3 runs (9 atoms, 128 k-points, spin-polarised): from 13 s (bands at 30 k-points) to 22 s (bands at 77 k-points) on 16 vCPUs (Intel Xeon), summing to 49 s.", "r²SCAN+rVV10 single point with band energies (9 atoms, 24 k-points, bands at 13 k-points, spin-polarised): 17 s on 4 vCPUs (Intel Xeon).", "r²SCAN+rVV10+SOC single point with band energies, 2 runs (9 atoms, 24 k-points): 22 s (with a search for the band edges over many further k-points) and 27 s (bands at 13 k-points) on 16 vCPUs (Intel Xeon).", "Together these used 96 vCPU-minutes."]}}